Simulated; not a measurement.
{"formula": "Sr2Sb2O2S3", "space_group": "C2/m", "property": "band gap", "method": {"name": "HSE06, without phonons or spin–orbit coupling, but for the values that name the coupling", "program": "dft", "known_error": "In our tests on 150 semiconductors to which it gave 1 to 4 eV, HSE06 missed the measured gap by 0.3 eV on average, and was up to about 1 eV too narrow in ionic ones."}, "notes": ["The change that spin–orbit coupling makes to the gap is from HSE06 made self-consistent with it.", "Coordinates of k are in the reciprocal axes of the conventional cell."], "values": {"band_gap_eV": 1.64, "gap_type": "indirect", "valence_top_at": "zone-boundary point k = (1, 0, 0)", "conduction_bottom_at": "Γ", "least_direct_gap_eV": 1.75, "least_direct_gap_at": "zone-boundary point k = (1, 0, 0)", "band_gap_with_spin_orbit_eV": 1.59, "least_direct_gap_with_spin_orbit_eV": 1.7}, "measured": ["Measured on Sr2Sb2S3O2 (P21/c): band gap 2.44 eV (powder, diffuse reflectance)."], "structure": {"cell": {"a": 13.006, "b": 3.904, "c": 9.479, "beta": 124.6}, "sites": [["Sr", "4i", 0.0933, 0, 0.3881], ["Sb", "4i", 0.3079, 0, 0.8576], ["O", "4i", 0.3151, 0, 0.6581], ["S", "2a", 0, 0, 0], ["S", "4i", 0.3661, 0, 0.2988]], "relaxed_in": "r²SCAN", "starting_structure": "a calculated one, made by putting other elements into a structure from the Materials Project or the Crystallography Open Database and relaxing it with the learned potential PET-OMat"}, "ground_state": {"method": "r²SCAN", "program": "dft", "energy_above_hull_meV_per_atom": 5, "band_gap_eV": 1.34, "band_gap_with_spin_orbit_eV": 1.29, "magnetic_order": "none"}, "run_times": {"this_property": ["HSE06 single point with band energies (9 atoms, 81 k-points, bands at 5 k-points): 29 s on 16 vCPUs (AMD EPYC).", "HSE06 single point (9 atoms, 24 k-points): 9 s on 16 vCPUs (AMD EPYC).", "HSE06+SOC single point (9 atoms, 24 k-points): 36 s on 16 vCPUs (AMD EPYC).", "Together these used 20 vCPU-minutes."]}}